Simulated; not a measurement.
{"formula": "YMn8Fe4", "space_group": "Cm", "property": "electric field gradients and quadrupole couplings", "method": {"name": "r²SCAN", "program": "dft", "known_error": "In our tests on 74 crystals, none a known magnet or with a U, 83 quadrupole couplings lay typically 10% from the measured ones, but small ones can be far off, and in four salts with nearly degenerate d orbitals Fe's Mössbauer splittings were mostly 1.6 to 3 times too large."}, "notes": ["The gradients are for atoms at rest. Vzz is the tensor's principal value of largest size. A coupling is the size of eQVzz/h, for the isotope's tabulated quadrupole moment Q (Stone, IAEA, INDC(NDS)-0833, 2021). A site's number counts its element's sites in the structure's order.", "The gradients are those of the magnetic state, whose order, uneven filling of the orbitals or slight distortion can give a site a gradient or an asymmetry that the structure's symmetry forbids. Where it makes a site's atoms differ, the largest is given. An NQR line leaves out the hyperfine field of that order, which would split it.", "The remaining notes are on the crystal's structure and ground state.", "r²SCAN puts the magnetic metals Cr, Fe and Co too low in energy beside many of their compounds, so one that has been made can seem unstable, most of all where that element is among its competing phases.", "r²SCAN can give a metal moments that are too large, or that the real one lacks, and can choose the wrong order.", "r²SCAN's large moments on Mn made several metals' volumes over 5% too large in our tests."], "caution": "Some of these results are doubtful; see the notes after them.", "values": {"sites": {"Y": {"Vzz_1e21_V_per_m2": 2.25, "asymmetry": 0.52}, "Mn1": {"Vzz_1e21_V_per_m2": -2.67, "asymmetry": 0.56, "Vzz_axis": "at 81° to its shortest bond (to Mn)", "isotope": "55Mn", "quadrupole_coupling_size_MHz": 21.3, "highest_NQR_line_MHz": 6.07}, "Mn2": {"Vzz_1e21_V_per_m2": -3.68, "asymmetry": 0.72, "Vzz_axis": "at 88° to its shortest bond (to Mn)", "isotope": "55Mn", "quadrupole_coupling_size_MHz": 29.4, "highest_NQR_line_MHz": 8.13}, "Mn3": {"Vzz_1e21_V_per_m2": -4.18, "asymmetry": 0.12, "Vzz_axis": "at 30° to its shortest bond (to Fe)", "isotope": "55Mn", "quadrupole_coupling_size_MHz": 33.4, "highest_NQR_line_MHz": 9.98}, "Mn4": {"Vzz_1e21_V_per_m2": -4.47, "asymmetry": 0.6, "Vzz_axis": "at 85° to its shortest bond (to Mn)", "isotope": "55Mn", "quadrupole_coupling_size_MHz": 35.6, "highest_NQR_line_MHz": 10.1}, "Mn5": {"Vzz_1e21_V_per_m2": -5.32, "asymmetry": 0.37, "Vzz_axis": "at 31° to its shortest bond (to Fe)", "isotope": "55Mn", "quadrupole_coupling_size_MHz": 42.5, "highest_NQR_line_MHz": 12.4}, "Mn6": {"Vzz_1e21_V_per_m2": -5.19, "asymmetry": 0.08, "Vzz_axis": "at 28° to its shortest bond (to Fe)", "isotope": "55Mn", "quadrupole_coupling_size_MHz": 41.4, "highest_NQR_line_MHz": 12.4}, "Mn7": {"Vzz_1e21_V_per_m2": 3.68, "asymmetry": 0.43, "Vzz_axis": "towards a neighbouring Mn", "isotope": "55Mn", "quadrupole_coupling_size_MHz": 29.3, "highest_NQR_line_MHz": 8.51}, "Mn8": {"Vzz_1e21_V_per_m2": -5.0, "asymmetry": 0.2, "Vzz_axis": "at 28° to its shortest bond (to Fe)", "isotope": "55Mn", "quadrupole_coupling_size_MHz": 39.9, "highest_NQR_line_MHz": 11.9}, "Fe1": {"Vzz_1e21_V_per_m2": -5.22, "asymmetry": 0.32}, "Fe2": {"Vzz_1e21_V_per_m2": -4.11, "asymmetry": 0.42}}}, "structure": {"cell": {"a": 12.396, "b": 4.834, "c": 8.734, "beta": 134.78}, "sites": [["Y", "2a", 0, 0, 0], ["Mn", "2a", 0.0006, 0, 0.6451], ["Mn", "2a", 0.0126, 0, 0.3712], ["Mn", "2a", 0.2847, 0, 0.7947], ["Mn", "2a", 0.3554, 0, 0.3706], ["Mn", "2a", 0.507, 0, 0.8043], ["Mn", "2a", 0.5086, 0, 0.2376], ["Mn", "2a", 0.6392, 0, 0.654], ["Mn", "2a", 0.7244, 0, 0.2389], ["Fe", "4b", 0.2546, 0.2443, 0.0152], ["Fe", "4b", 0.2612, 0.2508, 0.5286]], "relaxed_in": "r²SCAN", "starting_structure": "a calculated one from the Materials Project"}, "ground_state": {"method": "r²SCAN", "program": "dft", "energy_above_hull_meV_per_atom": 66, "magnetic_order": "ferrimagnetic"}, "notes_on_the_results": {"notes": ["By Löwdin's projections, Mn5's d orbitals hold 5.65 electrons, and dxy + dx²−y² − (dxz + dyz)/2 − dz² is −0.04, with z along the axis of Vzz; Mn6's d orbitals hold 5.61 electrons, and dxy + dx²−y² − (dxz + dyz)/2 − dz² is −0.08, with z along the axis of Vzz; Mn8's d orbitals hold 5.63 electrons, and dxy + dx²−y² − (dxz + dyz)/2 − dz² is −0.08, with z along the axis of Vzz. These counts move charge from anions to cations, so they compare only between sites with like neighbours, and to about 0.03 electron. A positive imbalance makes Vzz more positive, but uneven p orbitals, which aren't counted, often outweigh it.", "At Y, Fe1 and Fe2, a coarser mesh of k-points may change the gradient by up to a quarter, or by 0.04 × 10²¹ V/m² where it is small.", "The remaining notes are on the crystal's structure and ground state.", "The crystal's relaxation began in space group I4/mmm with 13 atoms in the primitive cell, and didn't keep that symmetry."]}, "run_times": {"this_property": ["r²SCAN single point with electric field gradients, 2 runs (13 atoms, spin-polarised): 96 s (500 k-points) and 4.2 min (1,176 k-points) on 16 vCPUs (AMD EPYC).", "r²SCAN single point (13 atoms, 640 k-points, spin-polarised): 2.5 min on 16 vCPUs (AMD EPYC).", "Together these used 2.2 vCPU-hours."]}}